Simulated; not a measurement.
{"formula": "NiGeF4", "space_group": "Pmn2_1", "property": "refractive index and optical absorption", "method": {"name": "r²SCAN+U by independent particles, moved to HSE06's gap, without excitons, local fields, phonons or spin–orbit coupling", "program": "dft", "known_error": "We have no test on magnets, and in our tests on 54 other crystals with direct gaps over 1.2 eV, it missed the refractive index measured below the gap by 3% on average."}, "notes": ["In a magnet one shift for all transitions is crude, and those within an ion's own shell, which colour many such crystals, are missing. Local fields would lower the index and the absorption most for light polarised perpendicular to its layers. In our tests on four layered semiconductors, that index less the one within the layers was 0.2 to 0.6 too high, so a large birefringence may be half the real one, and a small one many times too small or of the wrong sign.", "The onsets share the error of HSE06's gap. In our tests on 44 magnetic insulators of 3d metals, HSE06 missed the measured gap, mostly an edge of absorption, by 0.7 eV on average, and was usually too wide.", "The remaining notes are on the crystal's structure and ground state.", "In our tests on five chlorides and bromides, the gap in r²SCAN with a U was up to 1.5 eV too narrow. We have tested no fluoride, whose gap may be several eV too narrow.", "r²SCAN+U can choose the wrong magnetic order, or give one to a crystal that really has none."], "caution": "The crystal's structure or ground state is in some doubt; see the notes after the results.", "values": {"refractive_index_at_long_wavelengths": 1.59, "electronic_permittivity": 2.54, "refractive_index_at_589_nm": 1.62, "refractive_index_at_589_nm_by_polarisation": {"along a": 1.62, "along b": 1.61, "along c": 1.61}, "birefringence_at_long_wavelengths": 0.009, "birefringence_at_589_nm": 0.013, "abbe_number": 36, "onset_of_direct_absorption_at_1_per_μm_eV": 5.17, "onset_above_band_gap_eV": 0.04, "onset_of_direct_absorption_at_10_per_μm_eV": 5.66, "direct_absorption_at_589_nm_per_μm": 0, "efficiency_of_an_ideal_solar_cell_0.5_μm_thick_by_direct_absorption_percent": 0.0}, "structure": {"cell": {"a": 5.53, "b": 6.774, "c": 4.862}, "sites": [["Ni", "2a", 0, 0.035, 0], ["Ge", "2a", 0, 0.6687, 0.4266], ["F", "2a", 0, 0.293, 0.1436], ["F", "2a", 0, 0.7925, 0.7646], ["F", "4b", 0.2201, 0.874, 0.2638]], "relaxed_in": "r²SCAN+U (U = 2.4 eV on Ni)", "starting_structure": "a calculated one from the Alexandria database"}, "ground_state": {"method": "r²SCAN+U", "program": "dft", "energy_above_hull_meV_per_atom": 173, "magnetic_order": "antiferromagnetic"}, "notes_on_the_results": {"notes": ["Every transition is moved up by 1.11 eV, which makes the least direct gap 5.13 eV, as in HSE06. That is also its band gap, to within 0.02 eV.", "The transition across r²SCAN+U's least direct gap is weak: its Kane energy 2|p|²/m is 0.08 eV, as a mean over polarisations (0.14 along a, 0.10 along b and 0.00 along c). Several states lie at each end, and the Kane energy is summed over those at one end. The first transition at that point whose mean Kane energy is 1 eV or more lies 0.85 eV higher.", "Some polarisation reaches 1 per μm at 5.14 eV, and at 5.31 eV all of them do, a spread of 0.17 eV. By axis, it is first reached at 5.15 eV along a, 5.14 eV along b and 5.31 eV along c.", "Up to 12 eV, the mean ε₂, smoothed by 0.1 eV, has peaks of 2.1 at 6.5 eV, 2.6 at 7.9 eV, 2.7 at 9.0 eV and 1.7 at 10.1 eV.", "The remaining notes are on the crystal's structure and ground state.", "The crystal's relaxation moved far from the starting structure."]}, "run_times": {"this_property": ["HSE06 single point with band energies (24 atoms, 18 k-points, bands at 7 k-points, spin-polarised): 2.4 min on 16 vCPUs (AMD EPYC).", "r²SCAN+U single point with independent-particle optics, 2 runs (24 atoms, 100 k-points, spin-polarised): 56 s (1 k-point for the optics, 63 empty bands) and 18 min (96 empty bands, k·p interpolation between the k-points) on 16 vCPUs (AMD EPYC).", "Together these used 5.8 vCPU-hours."]}}